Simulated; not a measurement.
{"property": "adsorption energy beyond DFT", "adsorbate": "AcOH", "adsorbate_name": "acetic acid", "adsorbate_formula": "C2H4O2", "surface": "Ru(0001), with a full layer of H in fcc hollows", "series": ["Adsorption of the carboxylic acids, RCOOH, on Ru(0001), with a full layer of H in fcc hollows, changing the group R", "Adsorption of AcOH on Ru(0001), changing how the surface is ended"], "definition": "The energy of the slab with one adsorbate, less those of the relaxed clean slab and the free adsorbate, so that a negative one means binding. It has no zero-point, thermal or spin–orbit term.", "slab": "The slab was cut from the bulk crystal, with 4 atomic layers. The lowest 2 are held at the bulk's places. Its cell has 64 Ru and 16 H, and one adsorbate on one side, which is 0.99 per nm².", "structures": "A value beyond DFT is from single points on r²SCAN+rVV10's lattice and structures, and not at its own minimum. The structure with the adsorbate is the lowest found in which it stays whole, from poses that learned potentials proposed. No atom of it is within bonding distance of the surface, and it has no ordinary hydrogen bond.", "methods": {"RPA": "Exact exchange and the RPA's correlation on PBEsol's orbitals, with PAW, cutoffs of 570 eV for the orbitals and 200 eV for the response, and the DFT code's own corrections for that cutoff and for the mesh. It takes the whole slab, without spin, in a cell 24 Å high, with a shifted 2×2 mesh, and the free adsorbate in a box. The slab has Fermi–Dirac smearing of 0.1 eV.", "the functionals": "Plane-wave PAW DFT, with a dipole correction and Gaussian smearing of 0.2 eV, extrapolated to none. r²SCAN+rVV10 relaxed the slabs at a cutoff of 570 eV with a shifted 2×2 mesh, and their energies are single points with a shifted 3×3 mesh. rev-vdW-DF2 and vdW-DF2 each relaxed the lowest structure and its references again, with no search of its own (so a looser form may be lower in it) and with the slab scaled to its own lattice, at 510 eV (570 for vdW-DF2). The free adsorbate is in a box, at Γ with 0.01 eV of smearing. The DFT code's cutoffs are the middle of a smooth edge, and its single points have its search for lower electronic states. The slab's runs have no spin."}, "known_errors": {"beyond DFT": "This sort of face and adsorbate is unchecked against measurements. Against 16 measured energies of NH₃ and small organic molecules on Cu, Ag, Au and Pt, RPA erred by 0.12 eV (18%) on average, and missed our marks for changes between like cases; r²SCAN+rVV10 erred by 0.22 eV (31%) in the same cases. In tests of convergence alone, a finer mesh or a higher response cutoff moved the RPA by 0.01 eV (1%) on average.", "the functionals": "This sort of face wasn't checked against measurements. On others r²SCAN+rVV10 mostly bound small adsorbates too strongly, with mean errors of 23% for atoms, radicals and CO on bare metals, 31% for other molecules there and 41% on bare conducting compounds. Against the RPA on its own structures, on Cu, Ru, Mo and TiN, r²SCAN+rVV10 bound molecules more strongly by 0.42 eV on average (44%, in 38 cases), and atoms and radicals by 0.45 eV (12%, in 17). rev-vdW-DF2 did so by 21% and 13%. In 70 random cases, two searches that were at least as thorough as this one differed by over 0.05 eV in five (by up to 1.2 eV, or about 50%), and in a sixth only one of them found a minimum with the molecule whole. So a lower structure is missed in a few per cent or more. In 25 cases, 1.3 to 2 times the area moved the energy by 0.02 eV on average (1%), and 0.19 at most. On ten metallic faces two more held layers moved CO's and O's energies by 0.06 eV on average (2%), and by 0.13 at most."}, "adsorption_energy_eV": {"RPA": -0.25, "r²SCAN+rVV10": -0.38, "rev-vdW-DF2": -0.3, "vdW-DF2": -0.3}, "agreement": "All the methods agree on the sign.", "structure": {"about": "In Å, from the slab's nearest atom, with z along the outward normal.", "cell_ang": [[10.788, 0.0, 0.0], [-5.394, 9.343, 0.0], [0.0, 0.0, 28.0]], "adsorbate": ["C 2.34 -1.52 2.98", "C 1.04 -0.86 2.62", "O 0.01 -1.42 2.35", "O 1.16 0.49 2.63", "H 3.14 -1.14 2.34", "H 2.24 -2.59 2.87", "H 2.60 -1.27 4.01", "H 0.29 0.84 2.36"], "nearest_atoms_of_the_slab": ["H 0.00 0.00 0.00", "H 2.71 -0.02 0.02", "H 4.06 -2.36 0.02", "H -1.36 -2.37 0.02", "H 1.38 -2.37 0.01", "H 1.36 2.32 0.02", "H -1.34 2.31 0.02", "Ru 0.01 -1.58 -1.02", "Ru 2.70 -1.58 -1.02", "H 5.40 -0.02 0.02", "Ru 1.36 0.76 -1.02", "H 2.71 -4.69 0.02", "Ru -1.34 0.76 -1.02", "H -2.68 -0.02 0.02"]}, "run_times": ["the RPA on PBEsol's orbitals, in the DFT code, 2 runs (80 to 88 atoms): 182 to 190 s each on one H200.", "the RPA on PBEsol's orbitals, for the free adsorbate, in the DFT code (8 atoms): 24 s on one H100."]}